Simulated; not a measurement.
{"formula": "Hf3IrPd2Al3", "space_group": "P-62m", "property": "electric field gradients and quadrupole couplings", "method": {"name": "r²SCAN", "program": "our DFT code", "known_error": "These runs use's own PAW data, which differ from the ground state's."}, "notes": ["The gradients are for atoms at rest. Vzz is the tensor's principal value of largest size. A coupling is the size of eQVzz/h, for the isotope's tabulated quadrupole moment Q (Stone, IAEA, INDC(NDS)-0833, 2021).", "Spin–orbit coupling is left out, which can move the gradients at and beside Hf and Ir. In our tests it moved some heavy elements' by next to nothing, and Bi's in Bi₂Se₃ by over half."], "caution": "Some of these results are doubtful; see the notes after them.", "values": {"sites": {"Hf": {"Vzz_1e21_V_per_m2": -5.3, "asymmetry": 0.39, "isotope": "177Hf", "quadrupole_coupling_size_MHz": 432, "highest_NQR_line_MHz": 91.1}, "Ir": {"Vzz_1e21_V_per_m2": 12.3, "asymmetry": 0.0, "Vzz_axis": "along c", "isotope": "191Ir", "quadrupole_coupling_size_MHz": 242, "highest_NQR_line_MHz": 121}, "Pd": {"Vzz_1e21_V_per_m2": 12.0, "asymmetry": 0.0, "isotope": "105Pd", "quadrupole_coupling_size_MHz": 191, "highest_NQR_line_MHz": 57.3}, "Al": {"Vzz_1e21_V_per_m2": 0.08, "asymmetry": 0.75, "isotope": "27Al", "quadrupole_coupling_size_MHz": 0.276, "highest_NQR_line_MHz": 0.076}}}, "structure": {"cell": {"a": 6.951, "c": 3.723}, "sites": [["Hf", "3f", 0.4034, 0, 0], ["Ir", "1a", 0, 0, 0], ["Pd", "2d", "1/3", "2/3", 0.5], ["Al", "3g", 0.7487, 0, 0.5]], "relaxed_in": "r²SCAN", "starting_structure": "a calculated one from the Open Quantum Materials Database"}, "ground_state": {"method": "r²SCAN", "program": "our DFT code", "energy_above_hull_meV_per_atom": 38, "magnetic_order": "none"}, "notes_on_the_results": {"notes": ["By Löwdin's projections in our DFT code, Ir's d orbitals hold 8.14 electrons, and dxy + dx²−y² − (dxz + dyz)/2 − dz² is −0.10, with z along the axis of Vzz. These counts move charge from anions to cations, so they compare only between sites with like neighbours, and to about 0.03 electron. A positive imbalance makes Vzz more positive, but uneven p orbitals, which aren't counted, often outweigh it.", "The gradient at Pd is what is left of large parts that cancel. In our repeats of gradients over 0.3 × 10²¹ V/m² that passed our other checks, our DFT code's and VASP's sizes differed by over a quarter at 3 of 36 sites of Pd.", "The gradient at Ir is less sure than the known error says.", "At Hf, Pd and Al, a coarser mesh of k-points may change the gradient by up to a quarter, or by 0.04 × 10²¹ V/m² where it is small.", "The remaining notes are on the crystal's structure and ground state.", "Started from a learned potential's guess instead, DFT relaxes the crystal into another form, with space group P-62m and 17.27 Å³ per atom, which is 15 meV per atom lower, and which the energy above the hull doesn't count."]}, "run_times": {"this_property": ["Our DFT code, r²SCAN single point with electric field gradients (9 atoms, 3,168 k-points): 94 s on 4 vCPUs (Intel Xeon).", "Our DFT code, r²SCAN single point with electric field gradients on a coarser k-mesh as a check (9 atoms, 1,377 k-points): 55 s on 4 vCPUs (Intel Xeon).", "Our DFT code, r²SCAN single point (9 atoms, 686 k-points): 30 s on 4 vCPUs (AMD EPYC).", "Together these used 12 vCPU-minutes."]}}